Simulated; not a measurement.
{"formula": "PbZnO2", "space_group": "Pmn2_1", "property": "band gap", "method": {"name": "HSE06, without phonons or spin–orbit coupling, but for the values that name the coupling", "program": "dft", "known_error": "In our tests on 56 compounds of Tl, Pb or Bi, HSE06 without spin–orbit coupling missed the measured gap by 0.5 eV on average, and was usually too wide."}, "notes": ["HSE06's band edges were sought on its k-mesh, at points where the ground state's bands lie at or near their edges, and where its own levels pointed to a narrower gap. So a place that symmetry doesn't fix is usually taken from those bands, and is only rough.", "The change that spin–orbit coupling makes to the gap is from HSE06 made self-consistent with it.", "In our tests on 16 gaps under 4 eV, HSE06 with the coupling was 0.2 eV narrower than measured on average, and it can be 1 eV narrower in an ionic crystal.", "Coordinates of k are in the reciprocal axes of the conventional cell."], "values": {"band_gap_eV": 3.5, "gap_type": "indirect", "valence_top_at": "near k = (0, 0.46, 0.26)", "conduction_bottom_at": "near k = (0, 0.5, 0.36)", "least_direct_gap_eV": 3.54, "least_direct_gap_at": "near k = (0, 0.5, 0.33)", "band_gap_with_spin_orbit_eV": 3.32, "least_direct_gap_with_spin_orbit_eV": 3.37}, "structure": {"cell": {"a": 3.423, "b": 9.233, "c": 4.001}, "sites": [["Pb", "2a", 0, 0.1706, 0], ["Zn", "2a", 0, 0.5864, 0.0554], ["O", "2a", 0, 0.4037, 0.8125], ["O", "2a", 0, 0.7727, 0.8353]], "relaxed_in": "r²SCAN+rVV10", "starting_structure": "a calculated one from the Alexandria database"}, "ground_state": {"method": "r²SCAN+rVV10", "program": "dft", "energy_above_hull_meV_per_atom": 61, "band_gap_eV": 2.71, "band_gap_with_spin_orbit_eV": 2.57, "magnetic_order": "none"}, "notes_on_the_results": {"notes": ["At their nearest, the two edges' k-points lie 0.16 Å⁻¹ apart."]}, "run_times": {"this_property": ["HSE06 single point with band energies, 2 runs (8 atoms): 6 s (40 k-points, bands at 5 k-points) and 19 s (72 k-points, bands at 8 k-points) on 16 vCPUs.", "HSE06+SOC single point with band energies (8 atoms, 40 k-points, bands at 5 k-points): 1.9 min on 16 vCPUs (Intel Xeon).", "Together these used 38 vCPU-minutes."]}}